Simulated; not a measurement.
{"formula": "Sn4SiTe6", "space_group": "Cc", "property": "Bader charges", "method": {"name": "r²SCAN+rVV10, with Bader's analysis of the density", "program": "our DFT code", "known_error": "In our tests on over 100 crystals, our DFT code's and VASP's mean charges of an element differed by 0.01 e in the median, and by about 0.3 e at most, in perchlorates, where our DFT code's match a calculation with all the electrons."}, "notes": ["Sites are numbered by element in the order of the structure's list, and are given only where an element's atoms differ by 0.05 e or more.", "A Bader charge is not an oxidation state: in a salt it's usually smaller, and in an alloy it also counts how the atoms share the space.", "Our own script averages the atoms' charges, and gives any maximum of the density on a bond between two like atoms of a non-metal or metalloid to those atoms.", "The values leave out spin–orbit coupling.", "The remaining notes are on the crystal's structure and ground state.", "Without spin–orbit coupling, a narrow gap in r²SCAN+rVV10 of a compound of Sb, Te, Hg or Tl can be too wide as well as too narrow.", "With spin–orbit coupling a gap in r²SCAN+rVV10 is usually too narrow, so it needn't be nearer the real one than the gap without."], "caution": "The crystal's structure or ground state is in some doubt; see the notes after the results.", "structure": {"cell": {"a": 18.195, "b": 7.406, "c": 13.679, "beta": 120.86}, "sites": [["Sn", "4a", 0, 0.1056, 0], ["Sn", "4a", 0.0014, 0.3537, 0.2703], ["Sn", "4a", 0.179, 0.1315, 0.7968], ["Sn", "4a", 0.322, 0.287, 0.2002], ["Si", "4a", 0.2514, 0.2435, 0.5826], ["Te", "4a", 0.0212, 0.2454, 0.8137], ["Te", "4a", 0.0916, 0.2422, 0.5199], ["Te", "4a", 0.1445, 0.2491, 0.2073], ["Te", "4a", 0.2779, 0.5111, 0.4974], ["Te", "4a", 0.3149, 0.0116, 0.0304], ["Te", "4a", 0.343, 0.2648, 0.7957]], "relaxed_in": "r²SCAN+rVV10", "starting_structure": "a calculated one from the Alexandria database"}, "values": {"mean_charges_e": {"Sn": 0.67, "Si": 0.89, "Te": -0.6}, "charges_of_unlike_sites_e": {"Sn1": 0.64, "Sn2": 0.68, "Sn3": 0.69, "Sn4": 0.67, "Te1": -0.65, "Te2": -0.55, "Te3": -0.63, "Te4": -0.57, "Te5": -0.58, "Te6": -0.59}, "mean_basin_volumes_Å3": {"Sn": 30.4, "Si": 15.7, "Te": 42.9}}, "ground_state": {"method": "r²SCAN+rVV10", "program": "our DFT code", "energy_above_hull_meV_per_atom": 125, "magnetic_order": "none"}, "notes_on_the_results": {"notes": ["The remaining notes are on the crystal's structure and ground state.", "The crystal's relaxation moved far from the starting structure.", "The ground state's band edges weren't searched for again with spin–orbit coupling, so its gap with that may be too wide."]}, "run_times": {"this_property": ["Our DFT code, r²SCAN+rVV10 single point with Bader charges (22 atoms, 60 k-points): 29 s on 16 vCPUs (AMD EPYC)."]}}